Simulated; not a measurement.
{"formula": "Ca2YZn2", "space_group": "P4/mbm", "property": "Bader charges", "method": {"name": "r²SCAN, with Bader's analysis of the density", "program": "our DFT code", "known_error": "In our tests on over 100 crystals, our DFT code's and VASP's mean charges of an element differed by 0.01 e in the median, and by about 0.3 e at most, in perchlorates, where our DFT code's match a calculation with all the electrons."}, "notes": ["A Bader charge is not an oxidation state: in a salt it's usually smaller, and in an alloy it also counts how the atoms share the space.", "Our own script averages the atoms' charges, and gives any maximum of the density on a bond between two like atoms of a non-metal or metalloid to those atoms.", "Electrons between the atoms, as in an electride, count as an atom's unless the density has a maximum there."], "structure": {"cell": {"a": 7.452, "c": 4.924}, "sites": [["Ca", "4g", 0.1734, 0.6734, 0], ["Y", "2b", 0, 0, 0.5], ["Zn", "4h", 0.383, 0.883, 0.5]], "relaxed_in": "r²SCAN", "starting_structure": "a calculated one from the Alexandria database"}, "values": {"mean_charges_e": {"Ca": 1.28, "Y": 0.59, "Zn": -1.58}, "mean_basin_volumes_Å3": {"Ca": 16.7, "Y": 31.8, "Zn": 35.8}}, "ground_state": {"method": "r²SCAN", "program": "our DFT code", "energy_above_hull_meV_per_atom": 99, "magnetic_order": "none"}, "run_times": {"this_property": ["Our DFT code, r²SCAN single point with Bader charges (10 atoms, 320 k-points): 30 s on 4 vCPUs (Intel Xeon)."]}}